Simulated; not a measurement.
{"material": "TiN(001) on Ta₂C(0001) (anti-CdI₂ structure)", "family": "metal films on conducting carbides and nitrides", "design": {"metal": "TiN(001)", "substrate": "Ta2C(0001)"}, "interface": "TiN(001) on Ta₂C(0001) (anti-CdI₂ structure)", "metal_structure": "rock salt", "model": "A clean film on a clean face, at 0 K. It is strained to a common cell with at least six of its atoms to a layer, and never to a smaller one or a multiple of that, even where the two lattices match, so it usually meets the face at many different sites. The work of adhesion is the work to part them, or twice the metal's surface energy if that is less. The contact angle follows from it by the Young–Dupré equation.", "method": "r²SCAN+rVV10 with PAW at 450 eV, in the DFT code. The learned potential PET-MAD searched for the face's reconstruction and the film's placing, and DFT relaxed the lowest that it found, with the ceramic's lower half held and the film's outer layers rigid. There is no dipole correction. Each material's crystal and surface energy, and an insulator's band edges, were calculated once beforehand, and aren't among this design's timed runs.", "check_against_measurements": {"summary": "The work of adhesion was compared with published wetting, mostly read at second hand (Samsonov 1980, Xiao 1996, Nicholas 1998, Frage 2002, and others). Nearly all is of liquid drops, whose works were divided by 0.78, the median ratio of the liquids' measured tensions to the calculated surface energies. Only six pairs on these crystals were scored, too few for a verdict. Changes between Ag, Cu, Co and Ni on TiN were 0.89 J/m² off, against 1.68 for predicting none. The one change of substrate was 2.7 J/m² off, against a single doubtful angle for Co on ZrN, so the least change is supported only for a change of metal. On TiN and TiC, Ag, Cu, Co and Sn came out 0.5 to 1.2 J/m² too high. Pairs that reacted in the laboratory or were disputed were left out, though some are allowed here, such as Co on TiC. The angle was not scored, and the height is unchecked. Those six are all on the rock salt structure. Two that were found later, Cu on Mo₂C and Ag on Ti₂SnC, were missed by 0.1 and 0.2 J/m². The second was calculated to wet fully, so its value is just twice silver's surface energy. The other structures are unchecked, as are films of Sb, Bi and compounds.", "properties": {"work of adhesion": {"bar": "missed, with an error in a change of 1.30 J/m² where at most 0.45 was allowed, on 4 independent changes where 8 were needed", "least_change_taken_as_resolved": "1.5 J/m²"}}}, "warnings": ["The film is perfectly ordered, and none of its elements is let gather at a face. Its contact angle is only formal."], "caution": "Some of these results are doubtful; see the notes after them.", "work_of_adhesion_J_per_m2": 2.98, "work_to_part_J_per_m2": 2.98, "work_to_part_before_sides_relax_J_per_m2": 3.9, "work_to_part_by_PET_MAD_J_per_m2": 2.28, "given_back_as_sides_relax_J_per_m2": {"film": 0.63, "ceramic": 0.29}, "contact_angle_degrees": 48, "metal_surface_energy_J_per_m2": 1.78, "ceramic_surface_energy_mean_of_both_faces_J_per_m2": 3.41, "first_layer_above_highest_ceramic_atom_angstrom": 2.21, "first_layer_to_nearest_ceramic_atom": {"N–Ta": {"least_angstrom": 2.16, "mean_angstrom": 2.39, "film_atoms": 11, "film_atoms_near_the_least": 8, "near_means_within_angstrom": 0.35}, "N–C": {"least_angstrom": 3.17, "mean_angstrom": 3.71, "film_atoms": 11, "film_atoms_near_the_least": 1, "near_means_within_angstrom": 0.35}, "Ti–Ta": {"least_angstrom": 2.61, "mean_angstrom": 2.77, "film_atoms": 11, "film_atoms_near_the_least": 11, "near_means_within_angstrom": 0.35}, "Ti–C": {"least_angstrom": 3.67, "mean_angstrom": 3.8, "film_atoms": 11, "film_atoms_near_the_least": 11, "near_means_within_angstrom": 0.35}}, "in_the_top_angstrom_of_a_cell_of_the_bare_face": "1 Ta", "area_angstrom2": 100.1, "film_principal_strains": [0.0386, -0.0188], "angle_as_laid_between_film_shortest_in_plane_bond_and_face_shortest_repeat_degrees": 3.2, "k_mesh": [3, 3, 1], "crystals": ["Ta₂C is indexed in P-3m1, with a = 3.103 Å, c = 4.933 Å, as DFT relaxed it. It started from the Crystallography Open Database's entry 8101059, which PET-MAD relaxed first."], "structure_relaxed_by_PET_MAD": {"cell_angstrom": [[-4.654, 8.061, 0.0], [-7.757, -8.061, 0.0], [0.0, 0.0, 27.064]], "elements": ["Ta", "Ta", "Ta", "Ta", "Ta", "Ta", "Ta", "Ta", "Ta", "Ta", "Ta", "Ta", "C", "C", "C", "C", "C", "C", "C", "C", "C", "C", "C", "C", "Ta", "Ta", "Ta", "Ta", "Ta", "Ta", "Ta", "Ta", "Ta", "Ta", "Ta", "Ta", "Ta", "Ta", "Ta", "Ta", "Ta", "Ta", "Ta", "Ta", "Ta", "Ta", "Ta", "Ta", "C", "C", "C", "C", "C", "C", "C", "C", "C", "C", "C", "C", "Ta", "Ta", "Ta", "Ta", "Ta", "Ta", "Ta", "Ta", "Ta", "Ta", "Ta", "Ta", "Ti", "Ti", "Ti", "Ti", "Ti", "Ti", "Ti", "Ti", "Ti", "Ti", "Ti", "N", "N", "N", "N", "N", "N", "N", "N", "N", "N", "N", "Ti", "Ti", "Ti", "Ti", "Ti", "Ti", "Ti", "Ti", "Ti", "Ti", "Ti", "N", "N", "N", "N", "N", "N", "N", "N", "N", "N", "N", "Ti", "Ti", "Ti", "Ti", "Ti", "Ti", "Ti", "Ti", "Ti", "Ti", "Ti", "N", "N", "N", "N", "N", "N", "N", "N", "N", "N", "N", "Ti", "Ti", "Ti", "Ti", "Ti", "Ti", "Ti", "Ti", "Ti", "Ti", "Ti", "N", "N", "N", "N", "N", "N", "N", "N", "N", "N", "N"], "positions_angstrom": [[-7.756, -4.479, 5.5], [-6.204, -1.792, 5.5], [-9.307, -1.792, 5.5], [-1.55, 0.895, 5.5], [-4.653, 0.895, 5.5], [-7.756, 0.895, 5.5], [-10.858, 0.895, 5.5], [-3.101, 3.582, 5.5], [-6.204, 3.582, 5.5], [-4.653, -4.479, 5.5], [-4.653, 6.269, 5.5], [-3.101, -1.792, 5.5], [-6.205, -5.375, 6.71], [-4.654, -2.688, 6.71], [-7.756, -2.688, 6.71], [-12.411, -0.0, 6.71], [-3.102, -0.0, 6.71], [-6.205, -0.0, 6.71], [-9.308, -0.0, 6.71], [-9.308, -5.375, 6.71], [-4.654, 2.687, 6.71], [-7.756, 2.687, 6.71], [-10.859, -2.688, 6.71], [-6.205, 5.374, 6.71], [-9.308, -3.583, 7.956], [-7.757, -0.896, 7.956], [-10.86, -0.896, 7.956], [-3.103, 1.791, 7.956], [-6.206, 1.791, 7.956], [-9.308, 1.791, 7.956], [-7.757, -6.27, 7.956], [-4.654, 4.478, 7.956], [-7.757, 4.478, 7.956], [-6.206, -3.583, 7.956], [-1.551, -0.896, 7.956], [-4.654, -0.896, 7.956], [-7.782, -4.478, 10.407], [-6.156, -1.829, 10.321], [-9.32, -1.783, 10.365], [-1.581, 0.924, 10.435], [-4.619, 0.895, 10.391], [-7.747, 0.898, 10.36], [-10.898, 0.914, 10.399], [-3.128, 3.613, 10.433], [-6.198, 3.585, 10.415], [-4.655, -4.508, 10.4], [-4.675, 6.299, 10.422], [-3.074, -1.808, 10.408], [-6.264, -5.392, 11.67], [-4.607, -2.755, 11.604], [-7.718, -2.726, 11.586], [-0.035, 0.068, 11.711], [-3.084, 0.005, 11.682], [-6.106, -0.026, 11.556], [-9.249, -0.007, 11.586], [-1.644, 2.762, 11.69], [-4.704, 2.703, 11.658], [-7.782, 2.643, 11.63], [-3.112, 5.451, 11.643], [-6.191, 5.38, 11.665], [-9.319, -3.391, 12.962], [-7.559, -0.979, 12.672], [-10.802, -0.74, 12.847], [-3.276, 1.812, 12.977], [-6.273, 1.688, 12.88], [-9.41, 1.725, 12.872], [-7.964, -6.112, 12.964], [-4.606, 4.545, 12.985], [-7.653, 4.36, 12.963], [-6.133, -3.601, 12.914], [-1.532, -0.862, 12.941], [-4.592, -1.042, 12.866], [-11.433, 1.197, 15.314], [-6.639, 8.677, 15.315], [-6.218, 5.729, 15.33], [-9.212, 5.161, 15.273], [-12.182, 4.017, 15.293], [-15.042, 3.47, 15.288], [-9.637, 8.164, 15.263], [-12.858, 7.07, 15.188], [-11.029, -1.793, 15.298], [-10.201, 10.975, 15.275], [-8.388, 2.295, 15.279], [-12.746, -0.584, 15.157], [-7.966, 6.916, 15.078], [-7.43, 4.062, 15.199], [-10.297, 3.234, 15.065], [-13.186, 2.305, 15.225], [-8.399, 9.801, 15.22], [-10.851, 6.331, 14.273], [-13.858, 5.207, 15.194], [-4.432, 4.611, 15.207], [-11.361, 9.211, 15.136], [-9.782, 0.158, 14.901], [-9.74, 0.212, 17.372], [-12.718, -0.526, 17.351], [-4.404, 4.633, 17.358], [-7.387, 3.941, 17.346], [-10.305, 3.194, 17.294], [-13.25, 2.394, 17.363], [-7.97, 6.851, 17.323], [-10.9, 6.117, 17.448], [-13.825, 5.349, 17.337], [-8.474, 9.77, 17.36], [-11.454, 9.039, 17.288], [-11.489, 1.314, 17.352], [-6.716, 8.656, 17.365], [-6.179, 5.742, 17.368], [-9.142, 5.029, 17.345], [-12.08, 4.243, 17.353], [-15.028, 3.518, 17.356], [-9.7, 7.96, 17.333], [-12.632, 7.19, 17.258], [-10.945, -1.618, 17.35], [-10.253, 10.883, 17.345], [-8.556, 2.078, 17.328], [-11.517, 1.336, 19.451], [-6.722, 8.665, 19.451], [-6.157, 5.734, 19.451], [-9.119, 5.001, 19.451], [-12.081, 4.268, 19.451], [-15.043, 3.535, 19.451], [-9.683, 7.932, 19.451], [-12.645, 7.199, 19.451], [-10.953, -1.595, 19.451], [-10.248, 10.864, 19.451], [-8.555, 2.069, 19.451], [-12.716, -0.496, 19.451], [-7.92, 6.833, 19.451], [-7.356, 3.902, 19.451], [-10.318, 3.169, 19.451], [-13.28, 2.436, 19.451], [-8.484, 9.764, 19.451], [-10.882, 6.1, 19.451], [-13.844, 5.367, 19.451], [-4.394, 4.634, 19.451], [-11.446, 9.031, 19.451], [-9.754, 0.237, 19.451], [-9.754, 0.237, 21.564], [-12.716, -0.496, 21.564], [-4.394, 4.634, 21.564], [-7.356, 3.902, 21.564], [-10.318, 3.169, 21.564], [-13.28, 2.436, 21.564], [-7.92, 6.833, 21.564], [-10.882, 6.1, 21.564], [-13.844, 5.367, 21.564], [-8.485, 9.764, 21.564], [-11.446, 9.031, 21.564], [-11.517, 1.336, 21.564], [-6.722, 8.665, 21.564], [-6.157, 5.734, 21.564], [-9.119, 5.001, 21.564], [-12.081, 4.268, 21.564], [-15.043, 3.535, 21.564], [-9.683, 7.932, 21.564], [-12.645, 7.199, 21.564], [-10.953, -1.595, 21.564], [-10.248, 10.864, 21.564], [-8.555, 2.069, 21.564]]}, "structure_relaxed_by_DFT": {"cell_angstrom": [[-4.654, 8.061, 0.0], [-7.757, -8.061, 0.0], [0.0, 0.0, 27.064]], "elements": ["Ta", "Ta", "Ta", "Ta", "Ta", "Ta", "Ta", "Ta", "Ta", "Ta", "Ta", "Ta", "C", "C", "C", "C", "C", "C", "C", "C", "C", "C", "C", "C", "Ta", "Ta", "Ta", "Ta", "Ta", "Ta", "Ta", "Ta", "Ta", "Ta", "Ta", "Ta", "Ta", "Ta", "Ta", "Ta", "Ta", "Ta", "Ta", "Ta", "Ta", "Ta", "Ta", "Ta", "C", "C", "C", "C", "C", "C", "C", "C", "C", "C", "C", "C", "Ta", "Ta", "Ta", "Ta", "Ta", "Ta", "Ta", "Ta", "Ta", "Ta", "Ta", "Ta", "Ti", "Ti", "Ti", "Ti", "Ti", "Ti", "Ti", "Ti", "Ti", "Ti", "Ti", "N", "N", "N", "N", "N", "N", "N", "N", "N", "N", "N", "Ti", "Ti", "Ti", "Ti", "Ti", "Ti", "Ti", "Ti", "Ti", "Ti", "Ti", "N", "N", "N", "N", "N", "N", "N", "N", "N", "N", "N", "Ti", "Ti", "Ti", "Ti", "Ti", "Ti", "Ti", "Ti", "Ti", "Ti", "Ti", "N", "N", "N", "N", "N", "N", "N", "N", "N", "N", "N", "Ti", "Ti", "Ti", "Ti", "Ti", "Ti", "Ti", "Ti", "Ti", "Ti", "Ti", "N", "N", "N", "N", "N", "N", "N", "N", "N", "N", "N"], "positions_angstrom": [[-7.756, -4.479, 5.5], [-6.204, -1.792, 5.5], [-9.307, -1.792, 5.5], [-1.55, 0.895, 5.5], [-4.653, 0.895, 5.5], [-7.756, 0.895, 5.5], [-10.858, 0.895, 5.5], [-3.101, 3.582, 5.5], [-6.204, 3.582, 5.5], [-4.653, -4.479, 5.5], [-4.653, 6.269, 5.5], [-3.101, -1.792, 5.5], [-6.205, -5.375, 6.71], [-4.654, -2.688, 6.71], [-7.756, -2.688, 6.71], [-12.411, -0.0, 6.71], [-3.102, -0.0, 6.71], [-6.205, -0.0, 6.71], [-9.308, -0.0, 6.71], [-9.308, -5.375, 6.71], [-4.654, 2.687, 6.71], [-7.756, 2.687, 6.71], [-10.859, -2.688, 6.71], [-6.205, 5.374, 6.71], [-9.308, -3.583, 7.956], [-7.757, -0.896, 7.956], [-10.86, -0.896, 7.956], [-3.103, 1.791, 7.956], [-6.206, 1.791, 7.956], [-9.308, 1.791, 7.956], [-7.757, -6.27, 7.956], [-4.654, 4.478, 7.956], [-7.757, 4.478, 7.956], [-6.206, -3.583, 7.956], [-1.551, -0.896, 7.956], [-4.654, -0.896, 7.956], [-7.784, -4.471, 10.439], [-6.15, -1.833, 10.377], [-9.299, -1.797, 10.386], [-1.572, 0.93, 10.448], [-4.614, 0.887, 10.426], [-7.722, 0.883, 10.362], [-10.883, 0.916, 10.382], [-3.139, 3.613, 10.457], [-6.206, 3.584, 10.44], [-4.659, -4.493, 10.424], [-4.657, 6.293, 10.435], [-3.064, -1.802, 10.456], [-6.244, -5.386, 11.663], [-4.608, -2.746, 11.654], [-7.723, -2.711, 11.631], [0.013, 0.061, 11.651], [-3.065, -0.004, 11.703], [-6.108, -0.041, 11.591], [-9.253, -0.01, 11.533], [-1.652, 2.754, 11.704], [-4.708, 2.692, 11.681], [-7.769, 2.654, 11.612], [-3.112, 5.428, 11.651], [-6.187, 5.375, 11.681], [-9.352, -3.428, 12.979], [-7.588, -0.965, 12.744], [-10.752, -0.774, 12.827], [-3.255, 1.807, 12.964], [-6.286, 1.698, 12.879], [-9.35, 1.703, 12.773], [-7.897, -6.143, 12.904], [-4.654, 4.535, 13.005], [-7.694, 4.366, 12.99], [-6.15, -3.629, 12.976], [-1.424, -0.837, 12.926], [-4.554, -1.034, 12.939], [-11.71, 1.059, 15.312], [-6.877, 8.658, 15.346], [-6.429, 5.748, 15.338], [-9.382, 5.168, 15.321], [-12.378, 3.976, 15.33], [-15.24, 3.465, 15.329], [-9.842, 8.173, 15.305], [-13.084, 7.031, 15.211], [-11.258, -1.784, 15.29], [-10.382, 10.982, 15.299], [-8.581, 2.308, 15.266], [-13.007, -0.604, 15.26], [-8.235, 6.901, 15.247], [-7.601, 4.061, 15.212], [-10.488, 3.327, 15.156], [-13.387, 2.295, 15.254], [-8.591, 9.798, 15.251], [-10.922, 6.354, 14.281], [-14.036, 5.195, 15.218], [-4.618, 4.602, 15.235], [-11.55, 9.211, 15.16], [-10.017, 0.072, 15.105], [-9.951, 0.174, 17.349], [-12.935, -0.552, 17.41], [-4.603, 4.616, 17.388], [-7.582, 3.93, 17.357], [-10.497, 3.173, 17.32], [-13.451, 2.375, 17.396], [-8.172, 6.84, 17.378], [-11.114, 6.107, 17.494], [-14.048, 5.302, 17.364], [-8.666, 9.773, 17.398], [-11.65, 9.058, 17.319], [-11.692, 1.292, 17.373], [-6.926, 8.638, 17.392], [-6.38, 5.728, 17.385], [-9.355, 5.022, 17.375], [-12.281, 4.224, 17.381], [-15.234, 3.502, 17.387], [-9.916, 7.946, 17.363], [-12.828, 7.169, 17.302], [-11.154, -1.642, 17.376], [-10.457, 10.876, 17.376], [-8.77, 2.053, 17.334], [-11.722, 1.319, 19.482], [-6.926, 8.647, 19.482], [-6.362, 5.716, 19.482], [-9.324, 4.983, 19.482], [-12.286, 4.25, 19.482], [-15.248, 3.517, 19.482], [-9.888, 7.914, 19.482], [-12.85, 7.182, 19.482], [-11.158, -1.612, 19.482], [-10.452, 10.846, 19.482], [-8.76, 2.052, 19.482], [-12.92, -0.513, 19.482], [-8.125, 6.815, 19.482], [-7.561, 3.884, 19.482], [-10.523, 3.151, 19.482], [-13.485, 2.418, 19.482], [-8.689, 9.747, 19.482], [-11.087, 6.082, 19.482], [-14.049, 5.35, 19.482], [-4.599, 4.617, 19.482], [-11.651, 9.014, 19.482], [-9.959, 0.22, 19.482], [-9.959, 0.22, 21.595], [-12.92, -0.513, 21.595], [-4.599, 4.617, 21.595], [-7.561, 3.884, 21.595], [-10.523, 3.151, 21.595], [-13.485, 2.418, 21.595], [-8.125, 6.815, 21.595], [-11.087, 6.082, 21.595], [-14.049, 5.35, 21.595], [-8.689, 9.747, 21.595], [-11.651, 9.014, 21.595], [-11.722, 1.319, 21.595], [-6.926, 8.647, 21.595], [-6.362, 5.716, 21.595], [-9.324, 4.983, 21.595], [-12.286, 4.25, 21.595], [-15.248, 3.517, 21.595], [-9.888, 7.914, 21.595], [-12.85, 7.182, 21.595], [-11.158, -1.612, 21.595], [-10.452, 10.846, 21.595], [-8.76, 2.052, 21.595]]}, "notes_on_the_results": {"warnings": ["The first layer has been pulled out of shape. For 1 of its 11 N, the nearest atom of the film's other layers is 3.23 Å away, against 2.11 Å as it was laid. Parting the film just behind that layer wasn't calculated."]}, "run_times": ["search of a film's placings with PET-MAD (160 atoms): 188 s on 16 vCPUs (AMD EPYC).", "r²SCAN+rVV10 relaxation of a slab, 5 runs (72 to 160 atoms): 76 to 1,558 s each on 16 vCPUs (AMD EPYC, Intel Xeon)."]}